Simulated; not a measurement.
{"formula": "LiCrSi2O6", "space_group": "C2/c", "property": "electric field gradients and quadrupole couplings", "method": {"name": "r²SCAN+U (U = 1 eV on Cr)", "program": "dft", "known_error": "In our tests on 74 crystals, none a known magnet or with a U, 83 quadrupole couplings lay typically 10% from the measured ones, but small ones can be far off, and in four salts with nearly degenerate d orbitals Fe's Mössbauer splittings were mostly 1.6 to 3 times too large."}, "notes": ["The gradients are for atoms at rest. Vzz is the tensor's principal value of largest size. A coupling is the size of eQVzz/h, for the isotope's tabulated quadrupole moment Q (Stone, IAEA, INDC(NDS)-0833, 2021). A site's number counts its element's sites in the structure's order.", "The gradients are those of the magnetic state, whose order, uneven filling of the orbitals or slight distortion can give a site a gradient or an asymmetry that the structure's symmetry forbids. Where it makes a site's atoms differ, the largest is given. An NQR line leaves out the hyperfine field of that order, which would split it.", "The remaining notes are on the crystal's structure and ground state.", "In our tests on oxides, the gap in r²SCAN with a U missed measured ones by 0.5 eV on average, and was about as often too wide as too narrow.", "r²SCAN+U can choose the wrong magnetic order, or give one to a crystal that really has none."], "caution": "The crystal's structure or ground state is in some doubt; see the notes after the results.", "values": {"sites": {"Li": {"Vzz_1e21_V_per_m2": -0.105, "asymmetry": 0.15, "Vzz_axis": "towards a neighbouring O", "isotope": "7Li", "quadrupole_coupling_size_MHz": 0.102, "highest_NQR_line_MHz": 0.051}, "Cr": {"Vzz_1e21_V_per_m2": 1.14, "asymmetry": 0.32, "isotope": "53Cr", "quadrupole_coupling_size_MHz": 4.14, "highest_NQR_line_MHz": 2.1}, "Si": {"Vzz_1e21_V_per_m2": -2.52, "asymmetry": 0.39}, "O1": {"Vzz_1e21_V_per_m2": -5.55, "asymmetry": 0.79, "isotope": "17O", "quadrupole_coupling_size_MHz": 3.44, "highest_NQR_line_MHz": 0.941}, "O2": {"Vzz_1e21_V_per_m2": 6.98, "asymmetry": 0.17, "isotope": "17O", "quadrupole_coupling_size_MHz": 4.32, "highest_NQR_line_MHz": 1.29}, "O3": {"Vzz_1e21_V_per_m2": 8.52, "asymmetry": 0.09, "isotope": "17O", "quadrupole_coupling_size_MHz": 5.27, "highest_NQR_line_MHz": 1.58}}}, "structure": {"cell": {"a": 9.579, "b": 8.604, "c": 5.282, "beta": 110.29}, "sites": [["Li", "4e", 0, 0.242, 0.25], ["Cr", "4e", 0, 0.5914, 0.25], ["Si", "8f", 0.2008, 0.0916, 0.7365], ["O", "8f", 0.1161, 0.4143, 0.1477], ["O", "8f", 0.1305, 0.2614, 0.6694], ["O", "8f", 0.1425, -0.0022, 0.4515]], "relaxed_in": "r²SCAN+U (U = 1 eV on Cr)", "starting_structure": "a calculated one from the Materials Project"}, "ground_state": {"method": "r²SCAN+U", "program": "dft", "energy_above_hull_meV_per_atom": 0, "magnetic_order": "antiferromagnetic", "kind_of_order_is_decided_in_this_method": false}, "notes_on_the_results": {"notes": ["The remaining notes are on the crystal's structure and ground state.", "The magnetic order is undecided, since the lowest states are too close to rank with confidence.", "The gap depends on the order: in r²SCAN+U and on the same k-points, another state, with a net moment of 3.0 μB per formula unit, has a gap that is 0.30 eV narrower."]}, "run_times": {"this_property": ["r²SCAN+U single point with electric field gradients (20 atoms, 196 k-points, spin-polarised): 30 s on 16 vCPUs (AMD EPYC)."]}}